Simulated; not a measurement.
{"formula": "Ba3In2Si2", "space_group": "Immm", "property": "optical response and colour of a metal", "method": {"name": "r²SCAN", "program": "dft", "known_error": "In our tests on 21 metals, its reflectance near 633 nm missed the measured one by 4 percentage points in the median, but by 19 to 28 in copper, TiN and AuAl₂, and in an earlier test by 38 in VN."}, "notes": ["The spectrum is that of independent particles, without local fields or spin–orbit coupling. The free electrons' damping isn't calculated, but taken as 0.1 eV. The transitions between bands are smeared by 0.1 eV, and their lifetimes, which would smooth peaks and dips, are left out.", "A reflectance is a flat surface's at normal incidence, and the colour is that of its mirror reflection in daylight. They and ε are means over polarisations. The film is free-standing and has that mean ε, and the sunlight is AM1.5G. The sphere is far smaller than the wavelength, and a value for a range is a mean over photon energy.", "The lowest plasmon is taken as the first energy at which ε₁ rises through zero with an ε₂ under 2, or under 5 if that zero is sharp. The strongest peak of energy loss can lie far higher. Over 8 eV ε₁ often grazes zero, so the plasmon can be many eV wide, and another zero could have counted. Its energy hasn't been tested against measurement."], "values": {"unscreened_plasma_energy_of_free_electrons_eV": 2.09, "least_unscreened_plasma_energy_over_polarisations_eV": 0.68, "polarisation_of_plasmon_and_onset": "along a", "lowest_plasmon_eV": 10.29, "interband_onset_eV": 0.31, "reflectance_percent": {"450 nm": 46, "550 nm": 42, "633 nm": 41, "650 nm": 41}, "permittivity_at_633_nm": {"ε1": 8.4, "ε2": 13}, "interband_ε2": {"0.5 eV": 7.8, "0.75 eV": 8.1, "1 eV": 11, "1.25 eV": 11, "1.5 eV": 11, "2 eV": 13, "3 eV": 12, "5 eV": 5.5}, "colour_CIELAB": {"L*": 71, "a*": 1, "b*": -4, "C*": 4}, "sunlight_absorbed_by_an_opaque_piece_percent": 59, "daylight_through_a_10_nm_film_percent": 30, "width_of_hyperbolic_range_eV": 0.25, "absorption_of_a_small_sphere_in_water_um2_per_um3": {"400 to 700 nm": 13, "700 to 1350 nm": 4.6}, "mean_interband_ε2_from_800_to_2500_nm": 9.9}, "structure": {"cell": {"a": 4.471, "b": 5.164, "c": 20.664}, "sites": [["Ba", "2a", 0, 0, 0], ["Ba", "4j", 0.5, 0, 0.1861], ["In", "4i", 0, 0, 0.4319], ["Si", "4j", 0.5, 0, 0.3595]], "relaxed_in": "r²SCAN", "starting_structure": "a calculated one from the Open Quantum Materials Database"}, "ground_state": {"method": "r²SCAN", "program": "dft", "energy_above_hull_meV_per_atom": 61, "magnetic_order": "none"}, "notes_on_the_results": {"notes": ["The free electrons' plasma energy is 2.09 eV (2.9 along a, 2.0 along b and 0.7 along c). The plasmon is given for light polarised along a, where the crystal conducts best. That polarisation's ε₁ first rises through zero at 0.63 eV, but with an ε₂ of 5.4 that is too damped to count as a plasmon. The lowest zero that is sharp, or has little loss, is the plasmon at 10.29 eV.", "Up to 8 eV, the mean ε₂ of the transitions between bands has a local peak of 15 at 2.7 eV. For light polarised along a, the ε₂ of the transitions between bands first reaches 1 at 0.31 eV. A clear window, in which it stays under 1 just above the plasmon, is looked for only where the plasmon lies under 5 eV.", "At 633 nm, by axis, ε is 8.8 + 17i along a, 7.9 + 8.1i along b and 8.5 + 15i along c. Depending on the polarisation, it reflects 45% along a, 33% along b and 44% along c, a contrast of 12 points.", "Between 0.5 and 5 eV, a small sphere of it in water absorbs with its most prominent peak at 0.61 eV, where its cross-section for each volume is 6.4 μm² per μm³ and ε is −1.5 + 5.6i for the polarisation that absorbs most. By 5 eV that cross-section has risen further, to 93. The sphere's plasmon needs ε₁ near −3.5 and a small ε₂.", "From 0.3 eV, the lowest energy that is looked at, to 0.55 eV the crystal is hyperbolic: ε₁ is negative for one polarisation and positive for another, and in both larger in size than ε₂. The loss matters least at 0.34 eV, where ε is −49 + 21i along a, −18 + 33i along b and 27 + 8.0i along c. Its upper end is set by the negative ε₁, and just beyond it ε is −6.2 + 6.4i along a."]}, "run_times": {"this_property": ["r²SCAN single point with independent-particle optics (7 atoms, 320 k-points, 160-point k-mesh for the optics, 112 bands, k·p interpolation between the k-points): 2.0 min on 4 vCPUs (Intel Xeon)."]}}